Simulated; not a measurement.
{"formula": "MnCoB2", "space_group": "Pmn2_1", "property": "plasma frequency and Fermi velocity", "method": {"name": "r²SCAN", "program": "The DFT code and BoltzTraP2 26.3.1", "known_error": "In our tests on 28 metals, its plasma frequencies missed the measured ones by 13% in the median and were mostly too high, most of all in the magnets Fe and FeSn, at 1.7 and 2.6 times the measured."}, "notes": ["BoltzTraP2 interpolated the bands from 285 irreducible k-points. The sums over the Fermi surface are at 300 K, without spin–orbit coupling. The plasma frequency is Drude's, unscreened. All electrons are taken to have one mean free path λ, which isn't calculated. Correlations that make electrons heavier are left out.", "These are the figures of the magnetic order that is given, and can change much with that order.", "The remaining notes are on the crystal's structure and ground state.", "r²SCAN puts the magnetic metals Cr, Fe and Co too low in energy beside many of their compounds, so one that has been made can seem unstable, most of all where that element is among its competing phases.", "r²SCAN can give a metal moments that are too large, or that the real one lacks, and can choose the wrong order."], "caution": "The crystal's structure or ground state is in some doubt; see the notes after the results.", "values": {"plasma_frequency_eV": 1.7, "rms_fermi_velocity_1e5_m_per_s": 1.9, "resistivity_times_mean_free_path_1e-16_ohm_m2": 34.5, "lowest_plasma_frequency_eV": 1.04, "highest_plasma_frequency_eV": 2.21, "resistivity_times_mean_free_path_along_best_axis_1e-16_ohm_m2": 22.0, "resistivity_times_mean_free_path_along_worst_axis_1e-16_ohm_m2": 81.1}, "structure": {"cell": {"a": 2.995, "b": 5.328, "c": 4.017}, "sites": [["Mn", "2a", 0, 0.0701, 0], ["Co", "2a", 0, 0.5767, 0.2573], ["B", "2a", 0, 0.2268, 0.4986], ["B", "2a", 0, 0.705, 0.7625]], "relaxed_in": "r²SCAN", "starting_structure": "a calculated one from the Open Quantum Materials Database"}, "ground_state": {"method": "r²SCAN", "program": "dft", "energy_above_hull_meV_per_atom": 43, "magnetic_order": "antiferromagnetic", "kind_of_order_is_decided_in_this_method": false}, "notes_on_the_results": {"notes": ["The plasma frequency is 2.21 eV along c, 1.66 along a and 1.04 along b, with a root mean square of 1.70.", "The resistivity times λ is 22.0 × 10⁻¹⁶ Ω m² along c, 34.3 along a and 81.1 along b, with a harmonic mean of 34.5.", "The remaining notes are on the crystal's structure and ground state.", "The magnetic order is undecided, since the lowest states are too close to rank with confidence."]}, "run_times": {"this_property": ["r²SCAN single point with band energies, 3 runs (16 atoms, 648 k-points, spin-polarised): from 22 s (bands at 108 k-points) to 45 s (bands at 320 k-points) on 16 vCPUs (AMD EPYC), summing to 1.8 min.", "BoltzTraP2, band interpolation and Boltzmann transport, 2 runs (16 atoms, 14 bands): 5 s (108 irreducible k-points) and 5 s (285 irreducible k-points) on 4 vCPUs (AMD EPYC).", "Together these used 29 vCPU-minutes."]}}